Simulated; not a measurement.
{"formula": "LiAcMgPt2", "space_group": "I-4m2", "property": "plasma frequency and Fermi velocity", "method": {"name": "r²SCAN", "program": "The DFT code and BoltzTraP2 26.3.1", "known_error": "In our tests on 28 metals, its plasma frequencies missed the measured ones by 13% in the median and were mostly too high, most of all in the magnets Fe and FeSn, at 1.7 and 2.6 times the measured."}, "notes": ["BoltzTraP2 interpolated the bands from 525 irreducible k-points. The sums over the Fermi surface are at 300 K, without spin–orbit coupling. The plasma frequency is Drude's, unscreened. All electrons are taken to have one mean free path λ, which isn't calculated. Correlations that make electrons heavier are left out."], "structure": {"cell": {"a": 4.112, "c": 12.492}, "sites": [["Li", "2a", 0, 0, 0], ["Ac", "2c", 0, 0.5, 0.25], ["Mg", "2b", 0, 0, 0.5], ["Pt", "4f", 0, 0.5, 0.6393]], "relaxed_in": "r²SCAN", "starting_structure": "a calculated one from the Alexandria database"}, "values": {"plasma_frequency_eV": 4.39, "rms_fermi_velocity_1e5_m_per_s": 6.07, "resistivity_times_mean_free_path_1e-16_ohm_m2": 16.5, "lowest_plasma_frequency_eV": 4.01, "highest_plasma_frequency_eV": 5.07, "resistivity_times_mean_free_path_along_best_axis_1e-16_ohm_m2": 13.0, "resistivity_times_mean_free_path_along_worst_axis_1e-16_ohm_m2": 19.0}, "ground_state": {"method": "r²SCAN", "program": "dft", "energy_above_hull_meV_per_atom": 0, "magnetic_order": "none"}, "notes_on_the_results": {"notes": ["The plasma frequency is 4.01 eV in the ab plane and 5.07 along c, with a root mean square of 4.39. On their own k-mesh, these sums have 0.42 states per eV and atom at the Fermi level.", "The resistivity times λ is 19.0 × 10⁻¹⁶ Ω m² in the ab plane and 13.0 along c, with a harmonic mean of 16.5."]}, "run_times": {"this_property": ["r²SCAN single point with band energies, 4 runs (5 atoms, 400 k-points): from 22 s (bands at 87 k-points) to 69 s (bands at 320 k-points) on 4 vCPUs (Intel Xeon), summing to 3.2 min.", "r²SCAN single point with band energies (5 atoms, 400 k-points, bands at 525 k-points): 22 s on 16 vCPUs (Intel Xeon).", "BoltzTraP2, band interpolation and Boltzmann transport, 3 runs (5 atoms, 3 bands): from 7 s (87 irreducible k-points) to 10 s (525 irreducible k-points) on 4 vCPUs (AMD EPYC), summing to 25 s.", "Together these used 21 vCPU-minutes."]}}